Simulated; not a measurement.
{"formula": "VIr2Zn2", "space_group": "Cmmm", "property": "magnetic ordering temperature, exchange couplings and magnons", "method": {"name": "r²SCAN linear response, with a classical Monte Carlo", "program": "The DFT code and UppASD 6.0.2"}, "notes": ["The spins are turned slightly, with all the electrons free to relax, and the energy is mapped on E = −Σ J e·e over pairs of unit vectors, so a positive J favours parallel spins.", "The model leaves out anisotropy, which can hold a collinear order against a small gain.", "The Curie–Weiss temperature is much rougher than an ordering temperature, and can have the wrong sign where couplings compete.", "A coupling's neighbours are the number of such pairs that an atom of its first site has, on average.", "The values leave out spin–orbit coupling.", "The remaining notes are on the crystal's structure and ground state.", "r²SCAN can give a metal moments that are too large, or that the real one lacks, and can choose the wrong order."], "caution": "Some of these results are doubtful; see the notes after them.", "structure": {"cell": {"a": 2.799, "b": 18.086, "c": 2.842}, "sites": [["V", "2a", 0, 0, 0], ["Ir", "4j", 0, 0.4082, 0.5], ["Zn", "4i", 0, 0.1886, 0]], "relaxed_in": "r²SCAN", "starting_structure": "a calculated one from the Alexandria database"}, "values": {"neel_temperature_K": null, "mean_field_temperature_K": null, "curie_weiss_temperature_K": 220, "model_keeps_the_order": false, "magnon_bandwidth_meV": null, "mean_spins_with_what_they_induce_μB": {"V": 0.62}, "chief_couplings": [{"pair": "V–V", "distance_Å": 2.8, "neighbours": 2, "spins": "parallel", "J_meV": 19.7}, {"pair": "V–V", "distance_Å": 2.84, "neighbours": 2, "spins": "parallel", "J_meV": 17.2}, {"pair": "V–V", "distance_Å": 3.99, "neighbours": 4, "spins": "parallel", "J_meV": 1.2}, {"pair": "V–V", "distance_Å": 5.6, "neighbours": 2, "spins": "parallel", "J_meV": -1.4}, {"pair": "V–V", "distance_Å": 6.28, "neighbours": 4, "spins": "parallel", "J_meV": -2.2}, {"pair": "V–V", "distance_Å": 6.34, "neighbours": 4, "spins": "parallel", "J_meV": -1.6}, {"pair": "V–V", "distance_Å": 8.4, "neighbours": 2, "spins": "parallel", "J_meV": -3.0}, {"pair": "V–V", "distance_Å": 9.97, "neighbours": 4, "spins": "opposed", "J_meV": 0.39}]}, "ground_state": {"method": "r²SCAN", "program": "dft", "energy_above_hull_meV_per_atom": 65, "magnetic_order": "antiferromagnetic", "kind_of_order_is_decided_in_this_method": false}, "notes_on_the_results": {"notes": ["In this calculation it is a metal.", "All of one atom's couplings add up to: V +58.1 meV. In such a sum each counts as positive where it favours this order. The model fades them out between 12 and 24 Å, and each sum is of the faded ones, though the chief couplings are given whole. In the model, parallel spins lie 0.56 meV per spin above this order, with the structure held.", "Cooled in UppASD, the model ends in a spiral or canted state, 2.1 meV per spin below this order. That gain is 6.8% of the cooled state's energy. In that state the V–V pairs at 2.80 Å that are parallel in this order have a mean cosine of +0.71, and the V–V pairs at 8.40 Å that are parallel in this order have a mean cosine of −0.71.", "In a classical Monte Carlo (UppASD) the cooled state orders at 56 K, against 241 K in mean field. Since that state isn't the collinear order that was calculated, neither of its temperatures is given as a value. Couplings from small turns may not hold so far from the calculated order, so they suggest only that turning some spins would lower it. In one direction its order has next to no stiffness, since its layers or chains are hardly coupled or since couplings cancel, and a lone layer or chain of such spins never quite orders. So the Monte Carlo's figure is only an estimate: the temperature at which the order spreads across the finite sample that was simulated, or across one of its layers. Whether and where the real crystal orders would depend on its anisotropy and on quantum fluctuations, which are left out.", "The response is on a k-mesh of 648 points, with a smearing of 0.1 eV.", "A metal's distant couplings converge slowly. In our test on 142 metals of up to 16 atoms, by the force theorem, a k-mesh 1.5 times as fine, with the couplings faded out by 36 Å, changed the mean-field temperature by a median 1%. It changed those stiffnesses and magnon speeds that we would give as values by a median 3%, and one in ten by over 14%, and it reversed the order's stability against small turns in 9 of the metals.", "The remaining notes are on the crystal's structure and ground state.", "The magnetic order is undecided, since the lowest states are too close to rank with confidence."]}, "run_times": {"this_property": ["r²SCAN single point (10 atoms, 98 k-points, spin-polarised, light settings): 7 s on 4 vCPUs (AMD EPYC).", "r²SCAN single point with exchange couplings (10 atoms, 648 k-points, spin-polarised): 4.3 min on 16 vCPUs (Intel Xeon).", "UppASD, classical Heisenberg Monte Carlo temperature scan with the model's ground state (2 spins and 814 couplings per cell, supercells of some thousands of spins): 12 min on 2 vCPUs (AMD EPYC).", "UppASD, classical Heisenberg Monte Carlo temperature scan with the model's ground state, repeated with runs 16 times as long (2 spins and 814 couplings per cell, supercells of some thousands of spins): 16 min on 16 vCPUs (AMD EPYC).", "Together these used 5.9 vCPU-hours."]}}